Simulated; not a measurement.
{"formula": "Ca3AgGa2", "space_group": "P4/mmm", "property": "optical response and colour of a metal", "method": {"name": "r²SCAN", "program": "dft", "known_error": "In our tests on 21 metals, its reflectance near 633 nm missed the measured one by 4 percentage points in the median, but by 19 to 28 in copper, TiN and AuAl₂, and in an earlier test by 38 in VN."}, "notes": ["The spectrum is that of independent particles, without local fields or spin–orbit coupling. The free electrons' damping isn't calculated, but taken as 0.1 eV. The transitions between bands are smeared by 0.1 eV, and their lifetimes, which would smooth peaks and dips, are left out.", "A reflectance is a flat surface's at normal incidence, and the colour is that of its mirror reflection in daylight. They and ε are means over polarisations. The film is free-standing and has that mean ε, and the sunlight is AM1.5G. The sphere is far smaller than the wavelength, and a value for a range is a mean over photon energy. The dip is the lowest clear local minimum from 390 to 750 nm, and its place is only rough.", "The lowest plasmon is taken as the first energy at which ε₁ rises through zero with an ε₂ under 2, or under 5 if that zero is sharp. The strongest peak of energy loss can lie far higher. Over 8 eV ε₁ often grazes zero, so the plasmon can be many eV wide, and another zero could have counted. Its energy hasn't been tested against measurement."], "values": {"unscreened_plasma_energy_of_free_electrons_eV": 5.69, "least_unscreened_plasma_energy_over_polarisations_eV": 5.08, "polarisation_of_plasmon_and_onset": "across c", "lowest_plasmon_eV": 11.12, "interband_onset_eV": null, "reflectance_percent": {"450 nm": 51, "550 nm": 66, "633 nm": 71, "650 nm": 72}, "permittivity_at_633_nm": {"ε1": -10, "ε2": 8.6}, "dip_in_reflectance": {"wavelength_nm": 410, "reflectance_percent": 47}, "interband_ε2": {"0.5 eV": 41, "0.75 eV": 44, "1 eV": 18, "1.25 eV": 17, "1.5 eV": 12, "2 eV": 7.9, "3 eV": 6.4, "5 eV": 4.0}, "plasmonic_quality_−ε1/ε2_at_633_nm": 1.2, "colour_CIELAB": {"L*": 84, "a*": 1, "b*": 14, "C*": 14}, "sunlight_absorbed_by_an_opaque_piece_percent": 29, "daylight_through_a_10_nm_film_percent": 45, "width_of_hyperbolic_range_eV": 0.0, "absorption_of_a_small_sphere_in_water_um2_per_um3": {"400 to 700 nm": 33, "700 to 1350 nm": 4.8}, "mean_interband_ε2_from_800_to_2500_nm": 27}, "structure": {"cell": {"a": 3.662, "c": 10.979}, "sites": [["Ca", "1a", 0, 0, 0], ["Ca", "2g", 0, 0, 0.3292], ["Ag", "1d", 0.5, 0.5, 0.5], ["Ga", "2h", 0.5, 0.5, 0.1613]], "relaxed_in": "r²SCAN", "starting_structure": "a calculated one from the Alexandria database"}, "ground_state": {"method": "r²SCAN", "program": "dft", "energy_above_hull_meV_per_atom": 43, "magnetic_order": "none"}, "notes_on_the_results": {"notes": ["The free electrons' plasma energy is 5.69 eV (6.0 across c and 5.1 along c). The plasmon is given for light polarised across c, where the crystal conducts best. With the transitions between bands, the lowest plasmon lies at 11.12 eV, where that polarisation's ε₁ rises through zero and ε₂, with the free electrons' part, is 0.30.", "For light polarised across c, the ε₂ of the transitions between bands is already over 1 at 0.3 eV, the lowest energy that is looked at, so no onset is given. A clear window, in which it stays under 1 just above the plasmon, is looked for only where the plasmon lies under 5 eV.", "At 633 nm, by axis, ε is −12 + 7.5i across c and −7.4 + 11i along c. Depending on the polarisation, it reflects 76% across c and 61% along c, a contrast of 14 points by the unrounded values.", "The absorption of a small sphere of it in water has no strong, clear peak between 0.5 and 5 eV, but rises to 92 μm² per μm³ by 5 eV. The sphere's plasmon needs ε₁ near −3.5 and a small ε₂."]}, "run_times": {"this_property": ["r²SCAN single point with independent-particle optics (6 atoms, 392 k-points, 97 bands, k·p interpolation between the k-points): 93 s on 4 vCPUs (Intel Xeon)."]}}